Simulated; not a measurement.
{"formula": "CaAcAsTe", "space_group": "R3m", "property": "orbital make-up of the electronic states", "method": {"name": "r²SCAN+rVV10, with Löwdin's projections of the states", "program": "our DFT code", "known_error": "In our tests on 61 crystals, our DFT code and VASP agreed within 0.05 eV on a centre and 1 point on a share nine times in ten, but another choice of orbitals often changes a share by 10 to 60% of itself, and typically moves a centre by 0.1 eV, or by 0.3 for an early metal's d and 0.7 for a metal's p."}, "notes": ["Our DFT code projects the states on free atoms' orbitals, made orthogonal by Löwdin's method, and our own script averages over energy, so counts and shares are approximate.", "A shell's centre is the mean energy of the middle 80% of its filled states, over all its element's atoms, and its marks are the means around their 10% and 90% points. Its count includes its share of the bonds, so a formally empty shell has one too.", "Energies are from the valence-band top, and states are counted down to −12 eV, or −17 for Ac 6d, As 4s, As 4p, Te 5s and Te 5p. A shell may have gaps between its marks, so its centre is a mean and needn't be a level. Weight in a distant band can pull a mark far out, and the centre too.", "The shares of the highest filled and the lowest empty state are means over any states that are degenerate with them. Those within 0.3 eV can differ, since a flatter band nearby can outweigh that state.", "The rest of the states lies in shells that aren't named, such as most elements' outer s, or in no orbital, as between the atoms. Most metals' empty p shells aren't projected on, so their neighbours' counts and shares take in part of that weight.", "The empty d shell of Ca is projected on for the shares, and not for the counts.", "The d shells of Ca and Ac are wide enough to take in part of the neighbours' states, so their weight in the filled states can be too high.", "The f shell of Ac is empty in the free atom, so its count is mixed in from other states, and its weight in the filled states depends much on the projection.", "r²SCAN puts the empty f levels of Ac too low, so their share of the lowest empty states can be too high.", "These states are calculated without spin–orbit coupling, which would split Te 5p.", "The remaining notes are on the crystal's structure and ground state.", "Without spin–orbit coupling, a narrow gap in r²SCAN+rVV10 of a compound of Sb, Te, Hg or Tl can be too wide as well as too narrow.", "With spin–orbit coupling a gap in r²SCAN+rVV10 is usually too narrow, so it needn't be nearer the real one than the gap without."], "structure": {"cell": {"a": 4.526, "c": 22.117}, "sites": [["Ca", "3a", 0, 0, 0], ["Ac", "3a", 0, 0, 0.4823], ["As", "3a", 0, 0, 0.7405], ["Te", "3a", 0, 0, 0.2477]], "relaxed_in": "r²SCAN+rVV10", "starting_structure": "a calculated one from the Alexandria database"}, "values": {"filled_shells": {"Ac 6d": {"electrons_per_atom": 2.0, "centre_eV": null, "lower_mark_eV": null, "upper_mark_eV": -0.6}, "Ac 5f": {"electrons_per_atom": 0.4, "centre_eV": -2.14, "lower_mark_eV": -9.3, "upper_mark_eV": -0.4}, "As 4s": {"electrons_per_atom": 1.6, "centre_eV": -8.95, "lower_mark_eV": -9.8, "upper_mark_eV": -8.7}, "As 4p": {"electrons_per_atom": 4.3, "centre_eV": -0.92, "lower_mark_eV": -2.3, "upper_mark_eV": -0.4}, "Te 5s": {"electrons_per_atom": 1.7, "centre_eV": -10.3, "lower_mark_eV": -10.5, "upper_mark_eV": -9.9}, "Te 5p": {"electrons_per_atom": 4.9, "centre_eV": -1.95, "lower_mark_eV": -2.9, "upper_mark_eV": -0.8}}, "shares_within_0.3_eV_of_the_valence_band_top_percent": {"As 4p": 47, "Te 5p": 29, "Ac 6d": 8, "Ac 5f": 8, "Ca 3d": 5, "the rest": 2}, "shares_within_0.3_eV_of_the_conduction_band_bottom_percent": {"Ac 6d": 55, "Ca 3d": 30, "As 4p": 6, "Ac 5f": 3, "Te 5p": 2, "the rest": 4}, "shares_of_the_highest_filled_state_percent": {"As 4p": 46, "Te 5p": 36, "Ac 5f": 11, "Ac 6d": 5, "Ca 3d": 1, "the rest": 2}, "shares_of_the_lowest_empty_state_percent": {"Ac 6d": 56, "Ca 3d": 32, "As 4p": 6, "Ac 5f": 2, "the rest": 4}}, "ground_state": {"method": "r²SCAN+rVV10", "program": "our DFT code", "energy_above_hull_meV_per_atom": 49, "magnetic_order": "none"}, "notes_on_the_results": {"notes": ["Part of Ac 6d lies far down, among the s bands, which pull its lower mark down to −9.6 eV, and can pull its centre too, which comes out at −2.48 eV, so neither is given as a value."]}, "run_times": {"this_property": ["Our DFT code, r²SCAN+rVV10 single point with density of states, 2 runs (4 atoms, 7×7×7 k-mesh, 14×14×14 k-mesh for the density of states): 41 to 94 s each on 16 vCPUs (Intel Xeon).", "Of these, the runs added for the analysis of the shells (methods run: r²SCAN+rVV10) used 25 vCPU-minutes.", "Of these, the runs added for the analysis of the band edges (methods run: r²SCAN+rVV10) used 11 vCPU-minutes.", "A calculation may also rest on runs that weren't added for it."]}}